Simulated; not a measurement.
{"formula": "FeBO3", "space_group": "R-3c", "property": "relaxed structure and ground state", "method": {"name": "vdW-DF3-opt2", "program": "VASP 6.6.1", "in_general": "The crystal is relaxed with density functional theory in VASP, a plane-wave PAW code, using vdW-DF3-opt2, a nonlocal van der Waals functional, with spin. DFT starts from a learned potential's guess (PET-MAD or PET-OMat) where that lies near the starting structure, and from the starting structure too where the guess goes far. A few collinear magnetic orders are tried wherever a moment survives, and the relaxation keeps the starting symmetry unless such an order lowers it. All this is at 0 K, for perfectly ordered crystals, without zero-point energy, spin–orbit coupling or a Hubbard U. VASP gives the energies, forces and stresses, and our own optimiser moves the atoms and the cell, with the stress corrected for the finite cutoff.", "caveats": ["This functional's exchange is a GGA's, which makes a magnetic insulator's gap far too narrow, or closes it. In our test rev-vdW-DF2 gave NiCl₂ 1.0 eV, where HSE06 gave 4.2."]}, "notes": ["This functional's exchange is a GGA's, which makes a magnetic insulator's gap far too narrow, or closes it. In our test rev-vdW-DF2 gave NiCl₂ 1.0 eV, where HSE06 gave 4.2."], "structure": {"cell": {"a": 4.632, "c": 14.407}, "sites": [["Fe", "6b", 0, 0, 0], ["B", "6a", 0, 0, 0.25], ["O", "18e", 0.2987, 0, 0.25]], "relaxed_in": "vdW-DF3-opt2", "starting_structure": "a measured one from the Crystallography Open Database", "before_relaxation": {"space_group": "R-3c", "cell": {"a": 4.626, "c": 14.493}, "sites": [["Fe", "6b", 0, 0, 0], ["B", "6a", 0, 0, 0.25], ["O", "18e", 0.2981, 0, 0.25]]}}, "values": {"volume_Å3_per_atom": 8.92, "density_g_per_cm3": 4.27, "formation_energy_eV_per_atom": -1.95, "band_gap_eV": 0.71, "least_direct_gap_eV": 0.71, "magnetic_order": "antiferromagnetic", "net_spin_moment_μB_per_formula_unit": 0.0, "largest_atomic_spin_moment_μB": 3.66}, "measured": ["Measured at an unlisted temperature: a = 4.626 Å and c = 14.493 Å (Diehl, Solid State Communications, 1975; COD 1511131). The relaxed volume is 0.3% smaller. In the measured cell, the relaxed fractional coordinates put every atom within 0.01 Å of its measured place."], "notes_on_the_results": {"notes": ["Relaxed FeBO₃: space group R-3c, 10 atoms in the primitive cell, 8.92 Å³ per atom, 4.27 g/cm³", "Neighbours: Fe has 6 O at 2.02 Å [FeO₆ octahedron]. B has 3 O at 1.38 Å. O has 1 B at 1.38 Å and 2 Fe at 2.02 Å. The shortest Fe–Fe distance is 3.59 Å.", "Formation energy: −1.950 eV per atom, from ferromagnetic bcc Fe (space group Im-3m), α-rhombohedral B (space group R-3m) and O₂ molecules.", "Magnetism: undecided, since the states that were compared may fill their orbitals differently. The results here are for the one that ends lowest, which is antiferromagnetic, with no net moment. Spins are opposed in all of the Fe–Fe pairs at 3.59 Å and in none at 4.63 Å. The spins form alternating (001) layers, 2.4 Å apart. The moments within atomic spheres, whose radii are about 0.4 of each atom's shortest bond and so grow with it, are Fe ±3.66 μB.", "This is the lowest state found from 11 collinear starts. On the structure relaxed from parallel spins, rougher runs with fewer k-points give the states these energies in meV per Fe, by the share of Fe–Fe pairs that are opposed: this order (all at 3.62 Å and none at 4.67 Å), −274; 2/3 at 3.62 Å and 2/3 at 4.67 Å, −198; half at 3.62 Å and 2/3 at 4.67 Å, −176; half at 3.62 Å and none at 4.67 Å, −161; parallel, 0. With each relaxed and with the full k-points, this state lies 286 meV per Fe below parallel spins. The list leaves out further states, from −136 up. In the list, the state at 0 is a metal.", "The starting symmetry leaves electrons in a partly filled degenerate level, so strains that split it were tried too, and led to this state. Parallel spins weren't found with it split alike, so the difference between the two isn't a coupling of spins alone, and isn't counted as one.", "Band gap (vdW-DF3-opt2): 0.71 eV, direct, at the zone-boundary point k = (0.5, 0, 0.5). Here k is in the reciprocal axes of the conventional cell."]}, "run_times": {"this_calculation": ["VASP, vdW-DF3-opt2 single point, 13 runs (10 atoms): from 25 s (196 k-points, light settings) to 2.8 min (245 k-points, spin-polarised) on 16 vCPUs, summing to 17 min.", "VASP, vdW-DF3-opt2 single point, 4 runs (20 atoms, spin-polarised, light settings): from 94 s (98 k-points) to 2.5 min (100 k-points) on 32 vCPUs, summing to 8.3 min.", "The learned potential PET-OMat, finite-difference Hessian to precondition DFT's relaxation, 8 runs (10 atoms): 6 to 9 s each on 4 vCPUs (Intel Xeon), summing to 64 s.", "VASP, vdW-DF3-opt2 relaxation, 8 runs (10 atoms): from 1.9 min (245 k-points, 3 steps) to 15 min (245 k-points, spin-polarised, 5 steps) on 16 vCPUs, summing to 46 min.", "VASP, vdW-DF3-opt2 single point with band energies (10 atoms, 245 k-points, bands at 823 k-points, spin-polarised): 11 min on 16 vCPUs (Intel Xeon).", "Together these used 24 vCPU-hours."]}}